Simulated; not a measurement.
{"material": "α-FeSi₂ on β-Ga₂O₃(100)", "family": "contacts to zinc oxide and gallium oxide", "design": {"semiconductor": "beta-Ga2O3", "face": "(100)", "contact": "alpha-FeSi2"}, "name": "α-FeSi₂ on β-Ga₂O₃(100)", "semiconductor": "beta-Ga2O3", "semiconductor_face": "(100)", "contact": "alpha-FeSi2", "contact_structure": "tetragonal", "contact_space_group": "P4/mmm", "spin": "none, so any magnetic order is left out", "terminating_element": null, "segregated_element": null, "method": "Periodic cells of alternating semiconductor and contact, each with two interfaces and its own orientation of the contact, which takes the strain. The learned potential PET-MAD chose each cell's endings and arrangement. The DFT code then relaxed all but the semiconductor's middle in r²SCAN (PAW, 480 eV). A barrier joins r²SCAN's Fermi level to the bulk's HSE06 band edges through the electrostatic potential in that middle. It and the interface energy are means of the cell's two interfaces. The interface energy is against the bulk semiconductor and the strained contact, whose strain energy is the learned potential's, at the chemical potentials given, which are in the middle of any range that is left free, and against the pure element for any added atoms. That with no reservoir has each cell at the potentials that favour it least, of those that the two crystals allow. A relaxation has settled once its forces are under 0.12 eV/Å and the next step promises under 0.03 eV, or once they are under 0.35 eV/Å and two steps have gained under 0.03 eV.", "check_against_measurements": {"summary": "This method failed its comparison with measurements on such contacts. Against published electron barriers of 28 contacts on ZnO and β-Ga₂O₃, it was 0.57 eV off (root mean square), and 0.28 eV too low on average. The difference between two contacts was 0.75 eV off, which is worse than the 0.25 eV of predicting none, as it makes barriers vary with the metal far more than measured ones do. Compounds and interface energies are unchecked. That comparison came before the search was made to favour stoichiometric faces, and a rerun of most of its cases was still worse than predicting none. The calculated gaps of ZnO and β-Ga₂O₃ are only 2.50 and 4.19 eV, against a measured 3.35 (as quoted in Allen's thesis, University of Canterbury, 2008) and 4.88 (as quoted by Mock et al., Physical Review B 96, 245205, 2017), so hole barriers are probably too low. So these values are this method's, and aren't known to be a real contact's.", "properties": {}}, "notes": ["every interface is clean and at 0 K; the search lets the outer 3 to 4 Å of each crystal mix, which for a reactive metal can take up most or all of the contact, as that may be only 11 Å thick", "the search is short and can miss the lowest arrangement, and the barriers have no image lowering or band bending", "the k-mesh is shifted to leave out the zone's centre, so states at a band's very edge aren't sampled; a negative barrier means that the Fermi level lies in the band, and its size is rough", "in choosing the cells, any more or less O than a stoichiometric face has was priced at whichever end of the semiconductor's range of chemical potentials favours it least"], "caution": "Some of these results are doubtful; see the notes after them.", "electron_barrier_eV": 0.12, "hole_barrier_eV": 4.07, "hse06_band_gap_eV": 4.19, "interface_energy_J_per_m2": -0.11, "interface_energy_with_no_reservoir_J_per_m2": 1.15, "values_are": "means over the cells", "cells_without_a_result": 0, "barrier_standard_error_eV": 0.27, "barrier_standard_error_is": "from the 0.27 eV by which such a contact's cells usually scatter", "chemical_potentials_against_the_elements_eV": {"Ga": -2.61, "O": -1.74, "Fe": -0.32, "Si": -0.16}, "cells": [{"contact_face": "(001)", "contact_strains_percent": [1.3, -3.2], "area_angstrom2": 35.3, "formula": "Fe15Ga30O48Si28", "electron_barrier_eV": 0.12, "hole_barrier_eV": 4.07, "interface_energy_J_per_m2": -0.11, "k_mesh": [6, 4, 1], "largest_force_eV_per_angstrom": 0.101, "relaxation_settled": true, "thickest_mixed_layer_angstrom": 0.0, "contact_atoms": 43, "contact_atoms_over_3.6_angstrom_from_the_semiconductors": 25, "structure_from_the_learned_potential": {"lattice_angstrom": [[0.0, 5.808, 0.0], [-6.077, 0.0, 0.0], [1.592, -0.771, 38.511]], "species": ["Si", "Si", "Si", "Si", "Si", "Fe", "Fe", "Fe", "Fe", "Fe", "Si", "Si", "Si", "Si", "O", "O", "O", "O", "Ga", "Ga", "Ga", "O", "O", "O", "O", "Ga", "Ga", "Ga", "Ga", "O", "O", "O", "O", "O", "O", "O", "O", "Ga", "Ga", "Ga", "Ga", "O", "O", "O", "O", "Ga", "Ga", "Ga", "Ga", "O", "O", "O", "O", "O", "O", "O", "O", "Ga", "Ga", "Ga", "Ga", "O", "O", "O", "O", "Ga", "Ga", "Ga", "Ga", "O", "O", "O", "O", "O", "O", "O", "O", "Ga", "Ga", "Ga", "Ga", "O", "O", "O", "O", "Ga", "Ga", "Ga", "O", "O", "O", "O", "Si", "Si", "Si", "Si", "Fe", "Fe", "Fe", "Fe", "Fe", "Si", "Si", "Si", "Si", "Si", "Si", "Si", "Si", "Si", "Si", "Fe", "Fe", "Fe", "Fe", "Fe", "Si", "Si", "Si", "Si", "Si"], "cartesian_positions_angstrom": [[-3.663, 0.861, -15.538], [-4.882, 3.148, -15.536], [-2.468, 4.277, -15.529], [-1.261, 2.003, -15.53], [-0.038, 5.468, -15.472], [-4.248, 4.883, -14.254], [-1.893, 0.259, -14.245], [-5.491, 1.443, -14.238], [-0.653, 3.702, -14.18], [-3.062, 2.566, -13.976], [-4.929, 3.316, -12.842], [-3.876, 0.768, -12.839], [-2.305, 4.375, -12.817], [-1.186, 1.819, -12.817], [-4.202, 0.628, -11.191], [-4.926, 3.43, -11.144], [-1.014, 1.511, -11.139], [-2.267, 4.509, -11.132], [-5.392, 1.768, -10.251], [-3.992, 4.717, -10.071], [-1.449, -0.003, -10.069], [-5.857, 0.019, -9.233], [-2.944, 0.06, -8.985], [-3.297, 3.084, -8.925], [-6.074, 2.807, -8.825], [-1.666, 2.932, -7.991], [-4.644, 2.962, -7.631], [-6.079, -0.019, -7.08], [-2.996, 5.756, -7.048], [-1.474, 4.531, -7.098], [-1.539, 1.362, -6.97], [-4.573, 4.614, -6.939], [-4.561, 1.322, -6.863], [-3.01, 0.15, -5.08], [-0.035, 0.158, -5.082], [-3.038, 2.77, -4.931], [0.0, 2.77, -4.931], [-1.519, 1.561, -4.864], [-4.557, 1.561, -4.864], [-3.038, 4.38, -4.054], [0.0, 4.38, -4.054], [-1.519, 4.423, -3.02], [-4.557, 4.423, -3.02], [-1.519, 1.426, -2.931], [-4.557, 1.426, -2.931], [0.0, 1.469, -1.897], [-3.038, 1.469, -1.897], [-1.519, 4.288, -1.087], [-4.557, 4.288, -1.087], [0.0, 3.079, -1.02], [-3.038, 3.079, -1.02], [0.0, 5.69, -0.913], [-3.038, 5.69, -0.913], [-1.519, 4.504, 0.913], [-4.557, 4.504, 0.913], [-1.519, 1.308, 1.02], [-4.557, 1.308, 1.02], [0.0, 0.099, 1.087], [-3.038, 0.099, 1.087], [-1.519, 2.918, 1.897], [-4.557, 2.918, 1.897], [0.0, 2.961, 2.931], [-3.038, 2.961, 2.931], [0.0, 5.772, 3.02], [-3.038, 5.772, 3.02], [-4.557, 0.006, 4.054], [-1.519, 0.006, 4.054], [0.0, 2.826, 4.864], [-3.038, 2.826, 4.864], [-4.557, 1.616, 4.931], [-1.519, 1.616, 4.931], [-4.522, 4.228, 5.083], [-1.546, 4.236, 5.08], [0.004, 3.065, 6.863], [-6.061, 5.58, 6.942], [-3.017, 3.023, 6.97], [-3.083, 5.662, 7.102], [-1.562, 4.438, 7.048], [-4.556, 4.406, 7.081], [-5.993, 1.425, 7.634], [-2.892, 1.455, 7.991], [-4.56, 1.58, 8.824], [-1.262, 1.302, 8.927], [-1.613, 4.322, 8.984], [-4.776, 4.366, 9.233], [-3.108, 4.389, 10.069], [-0.567, 5.476, 10.071], [-5.24, 2.616, 10.25], [-2.287, 5.684, 11.132], [-3.538, 2.873, 11.136], [-5.704, 0.954, 11.143], [-0.352, 3.758, 11.19], [-3.368, 2.568, 12.812], [-2.25, 5.818, 12.814], [-0.68, 3.618, 12.836], [-5.704, 1.069, 12.839], [-1.492, 1.82, 13.978], [-3.901, 0.684, 14.175], [-5.139, 2.946, 14.233], [-2.661, 4.129, 14.241], [-0.303, 5.311, 14.251], [-4.513, 4.728, 15.467], [-3.292, 2.385, 15.524], [-2.084, 0.111, 15.524], [-5.746, 1.239, 15.53], [-0.889, 3.525, 15.532], [-4.516, 4.711, 17.84], [-3.302, 2.382, 17.867], [-2.087, 0.068, 17.865], [-0.877, 3.543, 17.867], [-5.734, 1.224, 17.869], [-5.127, 2.971, 19.25], [-3.909, 0.641, 19.259], [-2.698, 4.129, 19.254], [-1.48, 1.806, 19.254], [-0.262, 5.29, 19.254], [-4.521, 4.709, 20.667], [-3.304, 2.388, 20.636], [-2.084, 0.069, 20.639], [-0.874, 3.545, 20.641], [-5.734, 1.23, 20.64]]}, "structure_relaxed_in_r2scan": {"lattice_angstrom": [[0.0, 5.808, 0.0], [-6.077, 0.0, 0.0], [1.582, -0.761, 38.554]], "species": ["Si", "Si", "Si", "Si", "Si", "Fe", "Fe", "Fe", "Fe", "Fe", "Si", "Si", "Si", "Si", "O", "O", "O", "O", "Ga", "Ga", "Ga", "O", "O", "O", "O", "Ga", "Ga", "Ga", "Ga", "O", "O", "O", "O", "O", "O", "O", "O", "Ga", "Ga", "Ga", "Ga", "O", "O", "O", "O", "Ga", "Ga", "Ga", "Ga", "O", "O", "O", "O", "O", "O", "O", "O", "Ga", "Ga", "Ga", "Ga", "O", "O", "O", "O", "Ga", "Ga", "Ga", "Ga", "O", "O", "O", "O", "O", "O", "O", "O", "Ga", "Ga", "Ga", "Ga", "O", "O", "O", "O", "Ga", "Ga", "Ga", "O", "O", "O", "O", "Si", "Si", "Si", "Si", "Fe", "Fe", "Fe", "Fe", "Fe", "Si", "Si", "Si", "Si", "Si", "Si", "Si", "Si", "Si", "Si", "Fe", "Fe", "Fe", "Fe", "Fe", "Si", "Si", "Si", "Si", "Si"], "cartesian_positions_angstrom": [[-3.661, 0.856, -15.53], [-4.887, 3.148, -15.534], [-2.466, 4.281, -15.526], [-1.25, 2.0, -15.528], [-0.032, 5.471, -15.473], [-4.236, 4.875, -14.229], [-1.891, 0.262, -14.224], [-5.479, 1.444, -14.211], [-0.654, 3.7, -14.178], [-3.058, 2.561, -13.939], [-4.937, 3.301, -12.837], [-3.873, 0.753, -12.818], [-2.296, 4.375, -12.818], [-1.182, 1.83, -12.81], [-4.218, 0.591, -11.135], [-4.92, 3.411, -11.1], [-1.027, 1.533, -11.092], [-2.229, 4.501, -11.096], [-5.407, 1.764, -10.238], [-3.919, 4.683, -10.133], [-1.471, 0.035, -10.058], [-5.936, 0.077, -9.128], [-2.961, 0.024, -8.947], [-3.255, 3.071, -8.879], [-6.057, 2.827, -8.782], [-1.638, 2.948, -7.959], [-4.617, 2.973, -7.628], [-6.08, -0.016, -7.113], [-3.006, 5.754, -7.042], [-1.48, 4.532, -7.019], [-1.547, 1.367, -6.919], [-4.576, 4.61, -6.876], [-4.556, 1.33, -6.828], [-3.014, 0.162, -5.035], [-0.031, 0.172, -5.04], [-3.038, 2.77, -4.931], [0.0, 2.77, -4.931], [-1.519, 1.561, -4.864], [-4.557, 1.561, -4.864], [-3.038, 4.38, -4.054], [0.0, 4.38, -4.054], [-1.519, 4.423, -3.02], [-4.557, 4.423, -3.02], [-1.519, 1.426, -2.931], [-4.557, 1.426, -2.931], [0.0, 1.469, -1.897], [-3.038, 1.469, -1.897], [-1.519, 4.288, -1.087], [-4.557, 4.288, -1.087], [0.0, 3.079, -1.02], [-3.038, 3.079, -1.02], [0.0, 5.69, -0.913], [-3.038, 5.69, -0.913], [-1.519, 4.504, 0.913], [-4.557, 4.504, 0.913], [-1.519, 1.308, 1.02], [-4.557, 1.308, 1.02], [0.0, 0.099, 1.087], [-3.038, 0.099, 1.087], [-1.519, 2.918, 1.897], [-4.557, 2.918, 1.897], [0.0, 2.961, 2.931], [-3.038, 2.961, 2.931], [0.0, 5.772, 3.02], [-3.038, 5.772, 3.02], [-4.557, 0.006, 4.054], [-1.519, 0.006, 4.054], [0.0, 2.826, 4.864], [-3.038, 2.826, 4.864], [-4.557, 1.616, 4.931], [-1.519, 1.616, 4.931], [-4.526, 4.215, 5.04], [-1.543, 4.224, 5.034], [0.0, 3.057, 6.827], [-6.057, 5.585, 6.872], [-3.01, 3.02, 6.918], [-3.076, 5.663, 7.015], [-1.55, 4.441, 7.04], [-4.552, 4.404, 7.112], [-6.015, 1.414, 7.625], [-2.917, 1.438, 7.956], [-4.574, 1.559, 8.778], [-1.3, 1.316, 8.876], [-1.593, 4.36, 8.944], [-4.696, 4.309, 9.126], [-3.084, 4.35, 10.054], [-0.635, 5.509, 10.128], [-5.223, 2.62, 10.235], [-2.324, 5.69, 11.093], [-3.526, 2.85, 11.087], [-5.709, 0.972, 11.096], [-0.336, 3.793, 11.13], [-3.37, 2.553, 12.806], [-2.256, 5.815, 12.814], [-0.68, 3.63, 12.814], [-5.692, 1.081, 12.833], [-1.495, 1.821, 13.934], [-3.898, 0.682, 14.174], [-5.149, 2.939, 14.207], [-2.661, 4.12, 14.22], [-0.316, 5.315, 14.225], [-4.521, 4.719, 15.469], [-3.302, 2.382, 15.525], [-2.086, 0.101, 15.523], [-5.742, 1.235, 15.531], [-0.891, 3.526, 15.526], [-4.521, 4.716, 17.847], [-3.308, 2.388, 17.877], [-2.089, 0.07, 17.875], [-0.881, 3.551, 17.875], [-5.736, 1.231, 17.88], [-5.135, 2.975, 19.271], [-3.91, 0.645, 19.28], [-2.702, 4.131, 19.276], [-1.484, 1.81, 19.276], [-0.266, 5.298, 19.275], [-4.523, 4.712, 20.704], [-3.309, 2.39, 20.671], [-2.087, 0.07, 20.676], [-0.879, 3.55, 20.676], [-5.736, 1.233, 20.674]]}}], "notes_on_the_results": {"notes": ["in cell 1 the two interfaces together hold much more O than the semiconductor's formula gives, as the search could add and remove atoms; a real contact with less O to draw on could have another barrier", "at electron barriers under 0.31 eV the Fermi level is inside r²SCAN's own conduction band, whose electrons may hold the barrier up", "a negative interface energy may mean that the two crystals gain by reacting, or may come from where a free chemical potential was put in its range. The barrier is that of the arrangements found, and another search could give a different one", "the search could add or remove atoms at the chemical potentials given, as if from a reservoir, and the interface energy includes what that gained; had the two crystals been their only source, with pure elements left over, the same cells would give 1.15 J/m², or less if those elements reacted in turn", "the valence edge is the highest level on the k-mesh, without spin–orbit coupling, so the gap and the hole barrier may be a little over this method's converged values"]}, "run_times": ["structure search with the learned potential PET-MAD (121 atoms): 625 s on 16 vCPUs (AMD EPYC).", "r²SCAN relaxation (121 atoms): 68 s on 16 vCPUs (AMD EPYC).", "r²SCAN single point (121 atoms): 393 s on 16 vCPUs (AMD EPYC)."]}